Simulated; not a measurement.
{"series": "A free film of polar orthorhombic (Pca2₁) ZrO2 with (001) faces, 6 layers of cations thick, at +1.5% biaxial strain", "what_changes": "what cancels the polarisation's bound charge", "about": "These values are gathered from the members' own records, and the series may have further members that aren't given here. A pair of members is compared in the methods that have both. The methods disagree on it if two put it in opposite orders, each by more than any stated margin, and it's otherwise too close to tell if one is within that margin. Signs are counted likewise. A percentage is null where the mean size is within the margin. Agreement between methods doesn't show that they're right.", "quantities": [{"quantity": "the film's gap, in eV", "methods_and_checks": [{"for": ["nothing"], "about": "Single points, in VASP unless another code is named, on r²SCAN+rVV10 structures that the learned potential PET-MAD searched, at 0 K with static nuclei. One-shot HSE06 is HSE06's energy and levels on r²SCAN+rVV10's orbitals, without self-consistency. The crystals' ionisation energies in HSE06, one-shot or self-consistent, against 9 from photoemission on oxides and GaN: 7% off on average (our mark is 10%), and 3 are too large in size; the changes between them are 71% off (mark 50%), and 24 of 27 go the right way. This missed our marks. A search with twice the effort, from another seed, found a lower form, by over 0.02 J/m², in 0 of 40 bare films that keep their phase. The largest gain was 0.00 J/m², or 0% of their mean surface energy. The records give the forms so found, but a film with no such start may have missed as much. One-shot gaps are wider than self-consistent ones by 10% in TiO2, 32% in CeO2, and within 5% of them in our other compounds that had both."}, {"for": ["1 × (OH⁻ added on the polarisation's positive face and H⁺ added on its negative one)"], "about": "Single points, in VASP unless another code is named, on r²SCAN+rVV10 structures that the learned potential PET-MAD searched, at 0 K with static nuclei. One-shot HSE06 is HSE06's energy and levels on r²SCAN+rVV10's orbitals, without self-consistency. The crystals' ionisation energies in HSE06, one-shot or self-consistent, against 9 from photoemission on oxides and GaN: 7% off on average (our mark is 10%), and 3 are too large in size; the changes between them are 71% off (mark 50%), and 24 of 27 go the right way. This missed our marks. A search with twice the effort, from another seed, found a lower form, by over 0.02 J/m², in 3 of 34 films with an ending or moved ions that keep their phase. The largest gain was 0.09 J/m², or 8% of their mean surface energy. The records give the forms so found, but a film with no such start may have missed as much. With hydrogen on the faces, the levels depend on which of several nearly tied arrangements is lowest. In 33 of our first 94 watered films with several forms, those within 0.1 eV of each other differed by over 0.5 eV in the vacuum's step, and by up to 1.9 eV, or 30% of an ionisation energy. One-shot gaps are wider than self-consistent ones by 10% in TiO2, 32% in CeO2, and within 5% of them in our other compounds that had both."}], "members": [{"member": "nothing", "note": "It has left its phase, as it was cut, and its middle fits the monoclinic (P2₁/c) crystal.", "r²SCAN+rVV10": 3.91, "one-shot HSE06": 5.11, "HSE06": 4.99}, {"member": "1 × (OH⁻ added on the polarisation's positive face and H⁺ added on its negative one)", "r²SCAN+rVV10": 3.88, "one-shot HSE06": 5.12, "HSE06": 5.08}], "agreement": {"margin": 0.05, "all methods": {"on_each_member's_sign": {"agree": 2, "disagree": 0}, "on_each_pair's_order": {"agree": 0, "disagree": 0, "too_close_to_tell": 1}}, "one-shot HSE06 against r²SCAN+rVV10": {"on_each_member's_sign": {"agree": 2, "disagree": 0}, "on_each_pair's_order": {"agree": 0, "disagree": 0, "too_close_to_tell": 1}, "mean_difference": 1.22, "mean_absolute_difference_as_percent_of_the_mean_size": 31.3, "mean_absolute_difference_in_changes_between_members_as_percent_of_their_mean_size": null}, "HSE06 against r²SCAN+rVV10": {"on_each_member's_sign": {"agree": 2, "disagree": 0}, "on_each_pair's_order": {"agree": 0, "disagree": 0, "too_close_to_tell": 1}, "mean_difference": 1.14, "mean_absolute_difference_as_percent_of_the_mean_size": 29.3, "mean_absolute_difference_in_changes_between_members_as_percent_of_their_mean_size": null}}}, {"quantity": "the vacuum's level beside the polarisation's negative face, over that beside its positive one, in eV", "methods_and_checks": [{"for": ["nothing"], "about": "Single points, in VASP unless another code is named, on r²SCAN+rVV10 structures that the learned potential PET-MAD searched, at 0 K with static nuclei. One-shot HSE06 is HSE06's energy and levels on r²SCAN+rVV10's orbitals, without self-consistency. It hasn't been checked against measurements. A search with twice the effort, from another seed, found a lower form, by over 0.02 J/m², in 0 of 40 bare films that keep their phase. The largest gain was 0.00 J/m², or 0% of their mean surface energy. The records give the forms so found, but a film with no such start may have missed as much."}, {"for": ["1 × (OH⁻ added on the polarisation's positive face and H⁺ added on its negative one)"], "about": "Single points, in VASP unless another code is named, on r²SCAN+rVV10 structures that the learned potential PET-MAD searched, at 0 K with static nuclei. One-shot HSE06 is HSE06's energy and levels on r²SCAN+rVV10's orbitals, without self-consistency. It hasn't been checked against measurements. A search with twice the effort, from another seed, found a lower form, by over 0.02 J/m², in 3 of 34 films with an ending or moved ions that keep their phase. The largest gain was 0.09 J/m², or 8% of their mean surface energy. The records give the forms so found, but a film with no such start may have missed as much. With hydrogen on the faces, the levels depend on which of several nearly tied arrangements is lowest. In 33 of our first 94 watered films with several forms, those within 0.1 eV of each other differed by over 0.5 eV in the vacuum's step, and by up to 1.9 eV, or 30% of an ionisation energy."}], "members": [{"member": "nothing", "note": "It has left its phase, as it was cut, and its middle fits the monoclinic (P2₁/c) crystal.", "r²SCAN+rVV10": 0.0, "r²SCAN": 0.0, "PBEsol": 0.0, "LDA": 0.0}, {"member": "1 × (OH⁻ added on the polarisation's positive face and H⁺ added on its negative one)", "r²SCAN+rVV10": -0.2, "r²SCAN": -0.21, "PBEsol": -0.23, "LDA": -0.23}], "agreement": {"margin": 0.05, "all methods": {"on_each_member's_sign": {"agree": 1, "disagree": 0, "too_close_to_tell": 1}, "on_each_pair's_order": {"agree": 1, "disagree": 0}}, "r²SCAN against r²SCAN+rVV10": {"on_each_member's_sign": {"agree": 1, "disagree": 0, "too_close_to_tell": 1}, "on_each_pair's_order": {"agree": 1, "disagree": 0}, "mean_difference": -0.005, "mean_absolute_difference_as_percent_of_the_mean_size": 5.0, "mean_absolute_difference_in_changes_between_members_as_percent_of_their_mean_size": 5.0}, "PBEsol against r²SCAN+rVV10": {"on_each_member's_sign": {"agree": 1, "disagree": 0, "too_close_to_tell": 1}, "on_each_pair's_order": {"agree": 1, "disagree": 0}, "mean_difference": -0.015, "mean_absolute_difference_as_percent_of_the_mean_size": 15.0, "mean_absolute_difference_in_changes_between_members_as_percent_of_their_mean_size": 15.0}, "LDA against r²SCAN+rVV10": {"on_each_member's_sign": {"agree": 1, "disagree": 0, "too_close_to_tell": 1}, "on_each_pair's_order": {"agree": 1, "disagree": 0}, "mean_difference": -0.015, "mean_absolute_difference_as_percent_of_the_mean_size": 15.0, "mean_absolute_difference_in_changes_between_members_as_percent_of_their_mean_size": 15.0}}}]}